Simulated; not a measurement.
{"formula": "Ba4Hg3Tl", "space_group": "I4/mmm", "property": "relaxed structure and formation energy", "method": {"name": "r²SCAN", "program": "our DFT code", "known_error": "On alloys and other crystals with few anions or none in our tests, it missed measured formation enthalpies by 0.05 eV per atom and volumes by 1.5% on average. Its competing phases and elements may have used any of our builds. Put on one zero, their energies agreed within 0.13 meV per atom in nine of ten, but about one magnetic run in fifty ended in another state."}, "notes": ["A learned potential took the relaxation's first steps, and DFT finished it. No distortion of lower symmetry was looked for, except any that an order of spins or orbitals brings, so the crystal may be unstable against one.", "The values with spin–orbit coupling rest on a further run, with no atom moved. All the others leave it out. In our tests on six compounds, our DFT code and VASP differed by 0.01 eV per atom on average in the coupling's effect on the formation energy.", "The hull is built from a list of measured and predicted phases of these elements, in the same method. Most of those were relaxed by a learned potential and then loosely by DFT, which in a few left the potential's cell as it was.", "Without spin–orbit coupling, which lowers free atoms of Tl, Pb, Bi and Po, the cohesive energy is too high.", "The states at the Fermi level are averaged over about 0.1 eV.", "A label such as Hg1 counts that element's sites, in the structure's order.", "Our list of phases has no other structure of this formula, so none was compared."], "values": {"formation_energy_eV_per_atom": -0.577, "energy_above_hull_meV_per_atom": 1, "cohesive_energy_eV_per_atom": 2.03, "band_gap_eV": 0.0, "states_at_fermi_level_per_eV_per_atom": 0.7, "unenhanced_sommerfeld_coefficient_mJ_per_K2_per_mol_of_atoms": 1.65, "density_g_per_cm3": 7.65, "volume_Å3_per_atom": 36.78, "magnetic_order": "none", "formation_energy_with_spin_orbit_eV_per_atom": -0.631, "band_gap_with_spin_orbit_eV": 0.0, "states_at_fermi_level_with_spin_orbit_per_eV_per_atom": 0.64, "dimensions_of_bonding": 3, "is_polar": false, "nearest_neighbours_Å": {"Ba–Hg": 3.61, "Ba–Tl": 3.64}, "neighbours": {"Ba": "6 Hg (2 at 3.61, 2 at 3.63 and 2 at 3.64 Å), 2 Tl at 3.64 Å and 6 Ba (1 at 4.15, 4 at 4.19 and 1 at 4.22 Å)", "Hg1": "8 Ba at 3.64 Å [cube]", "Hg2": "8 Ba (4 at 3.61 and 4 at 3.63 Å)", "Tl": "8 Ba at 3.64 Å"}, "lowest_mixture_of_other_formulas": [{"formula": "BaHg", "space_group": "Pm-3m", "share_of_atoms": 0.75, "formation_energy_eV_per_atom": -0.593, "structure_is_from": "the Materials Project"}, {"formula": "BaTl", "space_group": "Cmcm", "share_of_atoms": 0.25, "formation_energy_eV_per_atom": -0.531, "structure_is_by_analogy": true}], "energy_above_that_mixture_meV_per_atom": 1}, "structure": {"cell": {"a": 5.93, "c": 16.735}, "sites": [["Ba", "8g", 0, 0.5, 0.1262], ["Hg", "2a", 0, 0, 0], ["Hg", "4e", 0, 0, 0.2509], ["Tl", "2b", 0, 0, 0.5]], "relaxed_in": "r²SCAN", "before_relaxation": {"source": "a calculated one from the Alexandria database", "space_group": "I4/mmm", "cell": {"a": 6.001, "c": 16.857}, "sites": [["Ba", "8g", 0, 0.5, 0.126], ["Hg", "2a", 0, 0, 0], ["Hg", "4e", 0, 0, 0.2516], ["Tl", "2b", 0, 0, 0.5]]}}, "notes_on_the_results": {"notes": ["The formation energy is relative to bcc Ba, solid Hg and hcp Tl.", "The relaxed crystal is itself among the listed phases, one from Alexandria.", "No lower state came from starting with parallel or opposed spins."]}, "run_times": {"relaxation_and_ground_state": ["The learned potential PET-MAD, first guess at the structure, which DFT may not use (8 atoms): 12 s on 4 vCPUs (Intel Xeon).", "Our DFT code, r²SCAN single point, 6 runs (8 atoms): from 9 s (147 k-points, light settings) to 25 s (32 k-points, spin-polarised) on 4 vCPUs (Intel Xeon), summing to 96 s.", "Our DFT code, r²SCAN single point, 2 runs (16 atoms, 72 k-points, spin-polarised, light settings): 11 to 12 s each on 16 vCPUs (Intel Xeon).", "Our DFT code, r²SCAN relaxation (8 atoms, 147 k-points, 5 steps): 23 s on 4 vCPUs (Intel Xeon).", "Our DFT code, r²SCAN relaxation (8 atoms, 288 k-points, 4 steps): 10 s on 16 vCPUs (Intel Xeon).", "Our DFT code, r²SCAN single point with band energies (8 atoms, 147 k-points, bands at 87 k-points): 9 s on 16 vCPUs (Intel Xeon).", "Our DFT code, r²SCAN single point with density of states (8 atoms, 75 k-points, 600-point k-mesh for the density of states): 31 s on 4 vCPUs (Intel Xeon).", "Our DFT code, r²SCAN+SOC single point with density of states (8 atoms, 75 k-points, 600-point k-mesh for the density of states): 37 s on 16 vCPUs (AMD EPYC).", "Together these used 32 vCPU-minutes."]}}